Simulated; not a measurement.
{"formula": "Y5Si3N9", "space_group": "Cmce", "property": "band gap", "method": {"name": "HSE06, without phonons or spin–orbit coupling, but for the values that name the coupling", "program": "dft", "known_error": "In our tests on 150 semiconductors to which it gave 1 to 4 eV, HSE06 missed the measured gap by 0.3 eV on average, and was up to about 1 eV too narrow in ionic ones."}, "notes": ["HSE06's band edges were sought on its k-mesh, at points where the ground state's bands lie at or near their edges, and where its own levels pointed to a narrower gap. So a place that symmetry doesn't fix is usually taken from those bands, and is only rough.", "Coordinates of k are in the reciprocal axes of the conventional cell."], "values": {"band_gap_eV": 3.02, "gap_type": "indirect, but nearly direct", "valence_top_at": "zone-boundary point k = (0, 1, 0)", "conduction_bottom_at": "near k = (0.59, 0, 0)", "least_direct_gap_eV": 3.04, "least_direct_gap_at": "zone-boundary point k = (0, 1, 0)", "band_gap_with_spin_orbit_eV": 3.02}, "structure": {"cell": {"a": 10.281, "b": 10.913, "c": 15.314}, "sites": [["Y", "8d", 0.2053, 0, 0], ["Y", "8f", 0, 0.004, 0.1692], ["Y", "8f", 0, 0.01, 0.6093], ["Y", "16g", 0.2073, 0.2368, 0.3694], ["Si", "8e", 0.25, 0.4626, 0.25], ["Si", "8f", 0, 0.2374, 0.7243], ["Si", "8f", 0, 0.2433, 0.5156], ["N", "8f", 0, 0.1337, 0.9443], ["N", "8f", 0, 0.1481, 0.2997], ["N", "8f", 0, 0.2062, 0.1211], ["N", "16g", 0.1264, 0.1403, 0.738], ["N", "16g", 0.1346, 0.1451, 0.5026], ["N", "16g", 0.2307, 0.0364, 0.1519]], "relaxed_in": "r²SCAN", "starting_structure": "a calculated one from the Materials Project"}, "ground_state": {"method": "r²SCAN", "program": "dft", "energy_above_hull_meV_per_atom": 75, "band_gap_eV": 2.35, "magnetic_order": "none"}, "notes_on_the_results": {"notes": ["At their nearest, the two edges' k-points lie 0.25 Å⁻¹ apart.", "Spin–orbit coupling doesn't change the gap in r²SCAN on this structure, and so is taken not to change HSE06's."]}, "run_times": {"this_property": ["HSE06 single point with band energies (68 atoms, 8 k-points, bands at 4 k-points): 67 s on 32 vCPUs (AMD EPYC).", "r²SCAN+SOC single point with band energies (68 atoms, 16 k-points, with a search for the band edges over many further k-points): 60 s on 16 vCPUs (AMD EPYC).", "Together these used 52 vCPU-minutes.", "Of these, the runs added for a study of the band edges with spin–orbit coupling (methods run: r²SCAN+SOC) used 16 vCPU-minutes.", "A calculation may also rest on runs that weren't added for it."]}}